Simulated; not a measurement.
{"property": "adsorption energy", "adsorbate": "NMe3", "adsorbate_name": "trimethylamine", "adsorbate_formula": "C3H9N", "surface": "α-cristobalite SiO₂(101) with 4.9 single silanols per nm²", "series": ["Adsorption of ammonia and the methylamines on α-cristobalite SiO₂(101) with 4.9 single silanols per nm², changing the number of methyl groups", "Adsorption of NMe3 on hydroxylated crystalline oxides, changing the oxide", "Adsorption of NMe3 on hydroxylated SiO₂, changing its form and face", "Adsorption of NMe3 on the metals, nitrides and oxides that meet in selective deposition, changing the surface"], "definition": "The energy of the slab with one adsorbate, less those of the relaxed clean slab and the free adsorbate, so that a negative one means binding. It has no zero-point, thermal or spin–orbit term.", "method": "Plane-wave PAW DFT, with a dipole correction and Gaussian smearing of 0.01 eV, extrapolated to none. r²SCAN+rVV10 relaxed the slabs at a cutoff of 570 eV with the Γ point. rev-vdW-DF2, RPBE-D3, HSE06-D3 and ωB97M-V are self-consistent single points on those structures, at 510 eV (570 for ωB97M-V). D3 is the dftd3 library's, with zero damping for RPBE and Becke–Johnson damping for HSE06. The free adsorbate is in a box, at Γ, relaxed from a conformer that the learned potential OrbMol chose. The DFT code's cutoffs are the middle of a smooth edge, and its single points have its search for lower electronic states. The slab's runs have no spin, and that with the adsorbate was tested for a magnetic state.", "slab": "The slab was cut from the bulk crystal, with two sheets of tetrahedra. Its lowest layers are held at the bulk's places, and their cut bonds are capped with H. Its top was annealed with the learned potential PET-MAD-S 1.6, and r²SCAN+rVV10 then chose among several forms. Its cell has 64 O, 32 Si and 16 H, and one adsorbate on one side, which is 0.61 per nm².", "search": "The learned potential PET-MAD with D3 and another learned potential proposed poses from 240 starts and 48 further moves. DFT took a few steps in 10 trials, and went on to relax 5. The search was for the whole molecule, and didn't look for its reactions, whose products may lie much lower. Starts were put in contact, so a barrier may lie between the gas and a structure here.", "known_errors": "Against 14 measured energies of small molecules on hydroxylated silica, r²SCAN+rVV10 failed our check. It missed them by 0.51 eV on average (95% of their mean), mostly binding too strongly, and changes between like cases by 0.30 eV (326%). The other methods' errors in the energies were 83% in rev-vdW-DF2, 78% in RPBE-D3, 101% in HSE06-D3 and 93% in ωB97M-V. All but one of those cases set a powder against the best site of a small patch of glass, which has deep hollows and strained Si. They leave out additions across a Si–O bond, by a rule made after the first results. On quartz, the one crystal, r²SCAN+rVV10's error was 5%. In 76 adsorptions of molecules on silicon and, less often, its oxide and nitride, mostly weak ones, the mean differences from our values corrected to CCSD(T) were 8% (0.05 eV) for r²SCAN+rVV10, 10% for rev-vdW-DF2, 12% for ωB97M-V, 15% for RPBE-D3 and 17% for HSE06-D3. In 70 random cases, two searches that were at least as thorough as this one differed by over 0.05 eV in five (by up to 1.2 eV, or about 50%), and in a sixth only one of them found a minimum with the molecule whole. So a lower structure is missed in a few per cent or more. In 25 cases, 1.3 to 2 times the area moved the energy by 0.02 eV on average (1%), and 0.19 at most. In 27 cases on nine crystalline faces, a slab half as thick again moved it by 0.01 eV on average (1%) and 0.08 at most, but on rutile TiO₂(110) the thickness moved it by up to 0.3 eV (12%).", "adsorption_energy_eV": {"r²SCAN+rVV10": -0.87, "rev-vdW-DF2": -0.85, "RPBE-D3": -0.84, "HSE06-D3": -0.88, "ωB97M-V": -0.81}, "agreement": "The 5 functionals agree on the sign. They span 0.07 eV, or 8% of r²SCAN+rVV10's value.", "log10_of_the_desorption_rate_per_s": {"about": "Only an estimate, which takes the binding energy for the barrier. Its prefactor of 1e16 per second is assumed, and could be off by two or three powers of ten. Each 0.1 eV of error in the energy is about another, and r²SCAN+rVV10 mostly binds too strongly, so the true rate is probably higher, and may lie outside the range. A reaction may come first.", "150 °C": {"r²SCAN+rVV10": 6, "range_over_the_functionals": [6, 6]}, "300 °C": {"r²SCAN+rVV10": 8, "range_over_the_functionals": [8, 9]}}, "in_r²SCAN+rVV10": {"geometry": {"about": "A bond here is a distance within 0.4 Å of the sum of two covalent radii, or 0.3 Å with H.", "binding": "No atom of it is within bonding distance of the surface. It accepts 1 hydrogen bond.", "hydrogen_bonds_ang": [{"surface O–H···N": 1.54}], "height_of_its_lowest_C_over_the_outermost_O_ang": 1.18, "its_most_changed_bonds_free_and_adsorbed_ang": {"C–N": [[1.45, 1.466], [1.449, 1.463], [1.449, 1.461]]}, "largest_move_in_the_slab_but_for_H_ang": {"O": 0.32}, "shortest_distance_to_its_periodic_images_ang": 8.95}, "parts_of_the_energy_eV": {"straining_the_slab": 0.32, "straining_the_adsorbate": 0.02, "joining_the_two_in_those_shapes": -1.21}, "rVV10's_term_within_the_whole_eV": -0.22, "bader_charges_e": {"net_on_the_adsorbate's_atoms": 0.12, "at_its_closest_bonds_before_and_after": {"surface H (which had bonds to 1 O)": [0.62, 0.62], "adsorbate N (which had bonds to 3 C)": [-1.03, -1.06]}}, "dipole_of_the_free_adsorbate_debye": 0.49, "shift_of_the_vacuum_level_on_adsorption_eV": -0.51, "structure": {"about": "In Å, from the slab's nearest atom, with z along the outward normal.", "cell_ang": [[12.857, 0.0, 0.0], [-2.052, 12.692, 0.0], [0.0, 0.0, 29.0]], "adsorbate": ["C -1.99 0.25 1.37", "N -0.82 -0.61 1.15", "C 0.05 -0.63 2.32", "C -1.24 -1.96 0.78", "H -1.65 1.27 1.58", "H -2.61 0.26 0.47", "H -2.60 -0.10 2.21", "H 0.92 -1.24 2.11", "H -0.47 -1.03 3.20", "H 0.38 0.39 2.55", "H -1.86 -1.93 -0.11", "H -1.80 -2.44 1.59", "H -0.35 -2.57 0.56"], "nearest_atoms_of_the_slab": ["H 0.00 0.00 0.00", "O 0.56 0.42 -0.79", "O -3.58 -0.89 -1.76", "O 0.11 -4.07 -1.75", "O -1.09 -0.76 -2.58", "O -2.43 1.44 -2.33", "H -2.05 3.51 -0.46", "O -2.48 -4.21 -2.20", "Si -2.56 -0.12 -2.74", "H 0.51 2.74 -0.40", "O -5.11 -2.62 -0.41", "O 1.26 -1.71 -2.26", "Si -4.86 -1.89 -1.84", "O -2.97 3.50 -0.75", "Si 0.43 -0.32 -2.21", "H -4.98 -3.58 -0.38", "O -1.51 -5.77 -0.41", "Si -1.16 -5.07 -1.84", "H 3.34 0.20 -0.15", "O 0.20 3.66 -0.45", "Si 1.15 -3.26 -2.70", "Si -3.23 2.84 -2.21"]}}, "orbital_levels_from_the_vacuum_eV": {"about": "A thin slab's edges differ from a thick crystal's, and may be those of either face. An empty level within 1.2 eV of the vacuum is left out.", "r²SCAN+rVV10": {"clean_slab_over_the_whole_zone": {"highest_filled": -8.31, "lowest_empty": -1.59}, "free_adsorbate": {"highest_filled": -5.11}, "with_the_adsorbate_on_the_mesh": {"highest_filled": -6.35, "shares_of_those_on_the_adsorbate": [0.76]}}, "HSE06": {"clean_slab_over_the_whole_zone": {"highest_filled": -9.17, "lowest_empty": -1.4}, "free_adsorbate": {"highest_filled": -5.85}, "with_the_adsorbate_on_the_mesh": {"highest_filled": -7.07, "shares_of_those_on_the_adsorbate": [0.77]}}}, "runs_below": "They are those on the slab with its adsorbate, and any that ran out of memory. The references' had like inputs, and are left out with their warnings. The first steps were stopped after six on purpose, which the DFT code can call a failure.", "run_times": ["relaxations with a learned potential, and not DFT (125 atoms): 26 s on one shared H100.", "search for poses with the learned potential PET-MAD-S 1.6.0 and D3 (125 atoms): 1,016 s on 16 vCPUs (Intel Xeon).", "r²SCAN+rVV10 first steps from several poses in the DFT code, 3 runs (125 atoms): 156 to 435 s each on 8 vCPUs (AMD EPYC, Intel Xeon).", "r²SCAN+rVV10 relaxation, 5 runs (125 atoms): 49 to 351 s each on 8 vCPUs (AMD EPYC, Intel Xeon).", "r²SCAN+rVV10 single point, 2 runs (125 atoms): 153 to 226 s each on 8 vCPUs (AMD EPYC).", "rev-vdW-DF2 and RPBE single points (125 atoms): 51 s on 8 vCPUs (AMD EPYC).", "HSE06 single point (125 atoms): 13 s on one H200.", "ωB97M-V single point (125 atoms): 26 s on one H200."]}